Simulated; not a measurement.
{"formula": "MoCrNiRu", "space_group": "Pmmm", "property": "plasma frequency and Fermi velocity", "method": {"name": "r²SCAN", "program": "The DFT code and BoltzTraP2 26.3.1", "known_error": "In our tests on 28 metals, its plasma frequencies missed the measured ones by 13% in the median and were mostly too high, most of all in the magnets Fe and FeSn, at 1.7 and 2.6 times the measured."}, "notes": ["BoltzTraP2 interpolated the bands from 320 irreducible k-points. The sums over the Fermi surface are at 300 K, without spin–orbit coupling. The plasma frequency is Drude's, unscreened. All electrons are taken to have one mean free path λ, which isn't calculated. Correlations that make electrons heavier are left out.", "These are the figures of the magnetic order that is given, and can change much with that order.", "The remaining notes are on the crystal's structure and ground state.", "r²SCAN puts the magnetic metals Cr, Fe and Co too low in energy beside many of their compounds, so one that has been made can seem unstable, most of all where that element is among its competing phases.", "r²SCAN can give a metal moments that are too large, or that the real one lacks, and can choose the wrong order."], "values": {"plasma_frequency_eV": 4.77, "rms_fermi_velocity_1e5_m_per_s": 4.28, "resistivity_times_mean_free_path_1e-16_ohm_m2": 10.2, "lowest_plasma_frequency_eV": 3.74, "highest_plasma_frequency_eV": 5.6, "resistivity_times_mean_free_path_along_best_axis_1e-16_ohm_m2": 8.07, "resistivity_times_mean_free_path_along_worst_axis_1e-16_ohm_m2": 15.1}, "structure": {"cell": {"a": 3.784, "b": 3.668, "c": 3.723}, "sites": [["Mo", "1a", 0, 0, 0], ["Cr", "1f", 0.5, 0.5, 0], ["Ni", "1d", 0.5, 0, 0.5], ["Ru", "1g", 0, 0.5, 0.5]], "relaxed_in": "r²SCAN", "starting_structure": "a calculated one from the Alexandria database"}, "ground_state": {"method": "r²SCAN", "program": "dft", "energy_above_hull_meV_per_atom": 109, "magnetic_order": "antiferromagnetic"}, "notes_on_the_results": {"notes": ["The plasma frequency is 5.60 eV along c, 4.78 along b and 3.74 along a, with a root mean square of 4.77. On their own k-mesh, these sums have 0.61 states per eV and atom at the Fermi level.", "The resistivity times λ is 8.07 × 10⁻¹⁶ Ω m² along c, 9.68 along b and 15.1 along a, with a harmonic mean of 10.2."]}, "run_times": {"this_property": ["r²SCAN single point with band energies, 3 runs (8 atoms, 2,025 k-points, spin-polarised): from 26 s (bands at 125 k-points) to 36 s (bands at 320 k-points) on 16 vCPUs (AMD EPYC), summing to 98 s.", "BoltzTraP2, band interpolation and Boltzmann transport, 2 runs (8 atoms, 22 bands): 12 s (125 irreducible k-points) and 13 s (320 irreducible k-points) on 4 vCPUs (AMD EPYC).", "Together these used 28 vCPU-minutes."]}}